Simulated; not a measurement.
{"formula": "Na3CuTi3S8", "space_group": "R-3m", "property": "plasma frequency and Fermi velocity", "method": {"name": "r²SCAN", "program": "The DFT code and BoltzTraP2 26.3.1", "known_error": "In our tests on 28 metals, its plasma frequencies missed the measured ones by 13% in the median and were mostly too high, most of all in the magnets Fe and FeSn, at 1.7 and 2.6 times the measured."}, "notes": ["BoltzTraP2 interpolated the bands from 1652 irreducible k-points. The sums over the Fermi surface are at 300 K, without spin–orbit coupling. The plasma frequency is Drude's, unscreened. All electrons are taken to have one mean free path λ, which isn't calculated. Correlations that make electrons heavier are left out.", "These are the figures of the magnetic order that is given, and can change much with that order."], "caution": "The crystal's structure or ground state is in some doubt; see the notes after the results.", "values": {"plasma_frequency_eV": 1.78, "rms_fermi_velocity_1e5_m_per_s": 2.44, "resistivity_times_mean_free_path_1e-16_ohm_m2": 39.7, "lowest_plasma_frequency_eV": 0.51, "highest_plasma_frequency_eV": 2.16, "resistivity_times_mean_free_path_along_best_axis_1e-16_ohm_m2": 27.4, "resistivity_times_mean_free_path_along_worst_axis_1e-16_ohm_m2": 387, "spin_polarisation_of_current_percent": 98}, "structure": {"cell": {"a": 7.075, "c": 19.868}, "sites": [["Na", "9d", 0.5, 0, 0.5], ["Cu", "3a", 0, 0, 0], ["Ti", "9e", 0.5, 0, 0], ["S", "6c", 0, 0, 0.2626], ["S", "18h", 0.1635, 0.8365, 0.5987]], "relaxed_in": "r²SCAN", "starting_structure": "a calculated one from the Alexandria database"}, "ground_state": {"method": "r²SCAN", "program": "dft", "energy_above_hull_meV_per_atom": 69, "magnetic_order": "ferrimagnetic", "kind_of_order_is_decided_in_this_method": false}, "notes_on_the_results": {"notes": ["The plasma frequency is 2.16 eV in the ab plane and 0.51 along c, with a root mean square of 1.78.", "The resistivity times λ is 27.4 × 10⁻¹⁶ Ω m² in the ab plane and 387 along c, with a harmonic mean of 39.7.", "The mean plasma frequency is 0.18 eV for the spin of the positive moments and 1.78 eV for the spin of the negative moments, which add in squares. In these sums the two spins have 0.01 and 0.38 states per eV and atom, with root-mean-square velocities of 1.40 and 2.46 × 10⁵ m/s. With one relaxation time, the current's spin polarisation is 98%, in favour of the spin of the negative moments.", "The remaining notes are on the crystal's structure and ground state.", "DFT often gives a metal weak moments that the real one lacks, so this one's may not be real."]}, "run_times": {"this_property": ["r²SCAN single point with band energies, 11 runs (15 atoms, 400 k-points, spin-polarised): from 21 s (bands at 40 k-points) to 76 s (bands at 627 k-points) on 16 vCPUs (Intel Xeon), summing to 9.0 min.", "BoltzTraP2, band interpolation and Boltzmann transport, 5 runs (15 atoms, 9 bands): from 4 s (40 irreducible k-points) to 20 s (1,652 irreducible k-points) on 4 vCPUs (AMD EPYC), summing to 41 s.", "Together these used 2.5 vCPU-hours."]}}